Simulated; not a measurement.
{"series": "Capture at the levels of Ga_Si–Li_i in α-quartz SiO₂", "what_changes": "the charge", "about": "These values are gathered from the members' own records, and the series may have further members that aren't given here. A pair of members is compared in the methods that have both. The methods disagree on it if two put it in opposite orders, each by more than any stated margin, and it's otherwise too close to tell if one is within that margin. Signs are counted likewise. A percentage is null where the mean size is within the margin. Agreement between methods doesn't show that they're right.", "quantities": [{"quantity": "the level above the valence band, in eV", "methods_and_checks": ["DFT, in supercells of 120 to 224 sites, with the screened hybrid HSE06, r²SCAN with 1/ε∞ of exact exchange (DD-r²SCAN), the middle-range hybrid HISS and plain r²SCAN. Each has its own band edges and its own curves, along the line between the two charges' minima. A small v is a vacancy. HSE06's levels passed their lab check, missing 55 measured ones, mostly in Si, Ge and GaN, by 0.13 eV on average (10% of the gap), while HISS's and r²SCAN's failed it. HSE06's differences within a host missed by 0.14 eV, nearly their own mean size, its only three in oxides were about 0.4 eV too shallow, and no gate oxide or silicon nitride was checked."], "members": [{"member": "(+1/0)", "note": "Its own record has further notes. It's outside the gap in r²SCAN.", "HSE06": 0.38, "DD-r²SCAN": 2.1, "HISS": 0.97, "r²SCAN": -0.11}, {"member": "(-1/-2)", "note": "-1 is never the stable charge. Its own record has further notes.", "HSE06": 6.71, "DD-r²SCAN": 8.8, "HISS": 7.6, "r²SCAN": 5.9}], "agreement": {"margin": 0.03, "all methods": {"on_each_member's_sign": {"agree": 1, "disagree": 1}, "on_each_pair's_order": {"agree": 1, "disagree": 0}}, "DD-r²SCAN against HSE06": {"on_each_member's_sign": {"agree": 2, "disagree": 0}, "on_each_pair's_order": {"agree": 1, "disagree": 0}, "mean_difference": 1.91, "mean_absolute_difference_as_percent_of_the_mean_size": 53.7, "mean_absolute_difference_in_changes_between_members_as_percent_of_their_mean_size": 5.8}, "HISS against HSE06": {"on_each_member's_sign": {"agree": 2, "disagree": 0}, "on_each_pair's_order": {"agree": 1, "disagree": 0}, "mean_difference": 0.74, "mean_absolute_difference_as_percent_of_the_mean_size": 20.9, "mean_absolute_difference_in_changes_between_members_as_percent_of_their_mean_size": 4.7}, "r²SCAN against HSE06": {"on_each_member's_sign": {"agree": 1, "disagree": 1}, "on_each_pair's_order": {"agree": 1, "disagree": 0}, "mean_difference": -0.65, "mean_absolute_difference_as_percent_of_the_mean_size": 18.3, "mean_absolute_difference_in_changes_between_members_as_percent_of_their_mean_size": 5.1}}}, {"quantity": "the mean of the two charges' relaxation energies, in eV", "methods_and_checks": ["DFT, in supercells of 120 to 224 sites, with the screened hybrid HSE06, r²SCAN with 1/ε∞ of exact exchange (DD-r²SCAN), the middle-range hybrid HISS and plain r²SCAN. Each has its own band edges and its own curves, along the line between the two charges' minima. A small v is a vacancy. These missed their lab check: 20 in HSE06, mostly in GaN, were too large by 0.17 eV on average (53% of their mean), as an offset and not a factor, though changes within a host were good to 28%."], "members": [{"member": "(+1/0)", "note": "Its own record has further notes. HSE06's, HISS's and r²SCAN's rest on an extended curve.", "HSE06": 1.3, "DD-r²SCAN": 1.64, "HISS": 1.58, "r²SCAN": 0.46}, {"member": "(-1/-2)", "note": "-1 is never the stable charge. Its own record has further notes.", "HSE06": 2.34, "DD-r²SCAN": 2.56, "HISS": 2.55, "r²SCAN": 2.18}], "agreement": {"margin": 0.03, "all methods": {"on_each_member's_sign": {"agree": 2, "disagree": 0}, "on_each_pair's_order": {"agree": 1, "disagree": 0}}, "DD-r²SCAN against HSE06": {"on_each_member's_sign": {"agree": 2, "disagree": 0}, "on_each_pair's_order": {"agree": 1, "disagree": 0}, "mean_difference": 0.28, "mean_absolute_difference_as_percent_of_the_mean_size": 15.4, "mean_absolute_difference_in_changes_between_members_as_percent_of_their_mean_size": 11.5}, "HISS against HSE06": {"on_each_member's_sign": {"agree": 2, "disagree": 0}, "on_each_pair's_order": {"agree": 1, "disagree": 0}, "mean_difference": 0.245, "mean_absolute_difference_as_percent_of_the_mean_size": 13.5, "mean_absolute_difference_in_changes_between_members_as_percent_of_their_mean_size": 6.7}, "r²SCAN against HSE06": {"on_each_member's_sign": {"agree": 2, "disagree": 0}, "on_each_pair's_order": {"agree": 1, "disagree": 0}, "mean_difference": -0.5, "mean_absolute_difference_as_percent_of_the_mean_size": 27.5, "mean_absolute_difference_in_changes_between_members_as_percent_of_their_mean_size": 65.4}}}]}